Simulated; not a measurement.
{"formula": "MgZrRuIr", "space_group": "F-43m", "property": "Bader charges", "method": {"name": "r²SCAN, with Bader's analysis of the density", "program": "our DFT code", "known_error": "In our tests on over 100 crystals, our DFT code's and VASP's mean charges of an element differed by 0.01 e in the median, and by about 0.3 e at most, in perchlorates, where our DFT code's match a calculation with all the electrons."}, "notes": ["A Bader charge is not an oxidation state: in a salt it's usually smaller, and in an alloy it also counts how the atoms share the space.", "Our own script averages the atoms' charges, and gives any maximum of the density on a bond between two like atoms of a non-metal or metalloid to those atoms.", "Electrons between the atoms, as in an electride, count as an atom's unless the density has a maximum there.", "The values leave out spin–orbit coupling."], "structure": {"cell": {"a": 6.366}, "sites": [["Mg", "4a", 0, 0, 0], ["Zr", "4b", 0.5, 0.5, 0.5], ["Ru", "4c", 0.25, 0.25, 0.25], ["Ir", "4d", 0.75, 0.75, 0.75]], "relaxed_in": "r²SCAN", "starting_structure": "a calculated one from the Alexandria database"}, "values": {"mean_charges_e": {"Mg": 1.6, "Zr": 1.66, "Ru": -1.22, "Ir": -2.03}, "mean_basin_volumes_Å3": {"Mg": 5.0, "Zr": 12.4, "Ru": 21.5, "Ir": 25.5}}, "ground_state": {"method": "r²SCAN", "program": "our DFT code", "energy_above_hull_meV_per_atom": 23, "magnetic_order": "none"}, "run_times": {"this_property": ["Our DFT code, r²SCAN single point with Bader charges (4 atoms, 15×15×15 k-mesh): 13 s on 4 vCPUs (AMD EPYC)."]}}